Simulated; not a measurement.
{"formula": "Zr2Co3Si5", "space_group": "Ibam", "property": "orbital make-up of the electronic states", "method": {"name": "r²SCAN, with Löwdin's projections of the states", "program": "our DFT code", "known_error": "In our tests on 61 crystals, our DFT code and VASP agreed within 0.05 eV on a centre and 1 point on a share nine times in ten, but another choice of orbitals often changes a share by 10 to 60% of itself, and typically moves a centre by 0.1 eV, or by 0.3 for an early metal's d and 0.7 for a metal's p."}, "notes": ["Our DFT code projects the states on free atoms' orbitals, made orthogonal by Löwdin's method, and our own script averages over energy, so counts and shares are approximate.", "A shell's centre is the mean energy of the middle 80% of its filled states, over all its element's atoms, and its marks are the means around their 10% and 90% points. Its count includes its share of the bonds, so a formally empty shell has one too.", "Energies are from the Fermi level, and states are counted down to −12 eV, or −17 for Zr 4d and Si 3p. A shell may have gaps between its marks, so its centre is a mean and needn't be a level. Weight in a distant band can pull a mark far out, and the centre too.", "Densities of states are of both spins, and are converged to about 5%, except beside narrow peaks and in dips. Those at the Fermi level are averaged over about 0.1 eV, so beside a steep edge they take in its tail.", "The rest of the states lies in shells that aren't named, such as most elements' outer s, or in no orbital, as between the atoms. Most metals' empty p shells aren't projected on, so their neighbours' counts and shares take in part of that weight.", "The remaining notes are on the crystal's structure and ground state.", "r²SCAN can give a metal moments that are too large, or that the real one lacks, and can choose the wrong order."], "caution": "The crystal's structure or ground state is in some doubt; see the notes after the results.", "structure": {"cell": {"a": 9.332, "b": 10.652, "c": 5.463}, "sites": [["Zr", "8j", 0.2301, 0.3642, 0], ["Co", "4a", 0, 0, 0.25], ["Co", "8j", 0.112, 0.6376, 0], ["Si", "4b", 0.5, 0, 0.25], ["Si", "8g", 0, 0.2293, 0.25], ["Si", "8j", 0.16, 0.1002, 0]], "relaxed_in": "r²SCAN", "starting_structure": "a calculated one from the Alexandria database"}, "values": {"filled_shells": {"Zr 4d": {"electrons_per_atom": 3.2, "centre_eV": -2.95, "lower_mark_eV": -7.5, "upper_mark_eV": -0.6}, "Co 3d": {"electrons_per_atom": 8.1, "centre_eV": -2.29, "lower_mark_eV": -4.4, "upper_mark_eV": -1.0}, "Si 3p": {"electrons_per_atom": 2.9, "centre_eV": -4.53, "lower_mark_eV": -8.9, "upper_mark_eV": -1.5}}, "states_at_the_fermi_level_per_eV_per_atom": 0.27, "mean_states_per_eV_per_atom_in_ranges_from_the_fermi_level": {"−1.5 to 0 eV": 0.62, "−0.3 to 0 eV": 0.25, "0 to 0.3 eV": 0.24, "0 to 1.5 eV": 0.35}, "shares_at_the_fermi_level_percent": {"Co 3d": 39, "Zr 4d": 36, "Si 3p": 16, "the rest": 9}, "states_at_the_fermi_level_per_eV_per_atom_of_its_element": {"Zr 4d": 0.49, "Co 3d": 0.36, "Si 3p": 0.086}}, "ground_state": {"method": "r²SCAN", "program": "our DFT code", "energy_above_hull_meV_per_atom": 0, "magnetic_order": "antiferromagnetic", "kind_of_order_is_decided_in_this_method": false}, "notes_on_the_results": {"notes": ["Within 1.5 eV of the Fermi level the density of states, per eV and atom and averaged over about 0.1 eV, is highest (1.28) at the lower end of that range. Within 1.5 eV of the Fermi level it is lowest (0.22) at +0.20 eV.", "The remaining notes are on the crystal's structure and ground state.", "The magnetic order is undecided, since the lowest states are too close to rank with confidence."]}, "run_times": {"this_property": ["Our DFT code, r²SCAN single point with density of states (40 atoms, 112 k-points, 588-point k-mesh for the density of states, spin-polarised): 4.8 min on 16 vCPUs (AMD EPYC)."]}}